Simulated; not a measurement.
{"formula": "CdC2O4", "space_group": "P2_1/c", "property": "refractive index and optical absorption", "method": {"name": "r²SCAN by independent particles, moved to HSE06's gap, without excitons, local fields, phonons or spin–orbit coupling", "program": "dft", "known_error": "In our tests on 54 crystals with direct gaps over 1.2 eV, it missed the refractive index measured below the gap by 3% on average, while Abbe numbers were about a quarter too high, and absorption near the edge was often only half the measured."}, "notes": ["Local fields, which are strong in a molecule or a molecular ion, would lower the index most along its bonds, and can halve the birefringence, though they hardly changed a carbonate's.", "The remaining notes are on the crystal's structure and ground state.", "The gap in r²SCAN is typically 20 to 30% too narrow, by our tests."], "values": {"refractive_index_at_long_wavelengths": 1.72, "electronic_permittivity": 2.95, "refractive_index_at_589_nm": 1.74, "refractive_index_at_589_nm_by_polarisation": {"at 25° from c": 1.61, "along b": 1.66, "at 58° from a": 1.93}, "birefringence_at_long_wavelengths": 0.296, "birefringence_at_589_nm": 0.311, "abbe_number": 46, "onset_of_direct_absorption_at_1_per_μm_eV": 5.22, "onset_above_band_gap_eV": 0.09, "onset_of_direct_absorption_at_10_per_μm_eV": 5.48, "direct_absorption_at_589_nm_per_μm": 0, "efficiency_of_an_ideal_solar_cell_0.5_μm_thick_by_direct_absorption_percent": 0.0}, "structure": {"cell": {"a": 5.829, "b": 5.295, "c": 6.356, "beta": 122.77}, "sites": [["Cd", "2a", 0, 0, 0], ["C", "4e", 0.4552, 0.1209, 0.5382], ["O", "4e", 0.2121, 0.1941, 0.3909], ["O", "4e", 0.3741, 0.7284, 0.7625]], "relaxed_in": "r²SCAN", "starting_structure": "a measured one from the Crystallography Open Database"}, "ground_state": {"method": "r²SCAN", "program": "dft", "energy_above_hull_meV_per_atom": 86, "magnetic_order": "none"}, "notes_on_the_results": {"notes": ["Every transition is moved up by 1.33 eV, which makes the least direct gap 5.21 eV, as in HSE06. The band gap in HSE06 is 5.13 eV, and without phonons nothing is absorbed between the two.", "The transition across r²SCAN's least direct gap, at Γ, is weak: its Kane energy 2|p|²/m is 0.12 eV, as a mean over polarisations. The first transition at that point whose mean Kane energy is 1 eV or more lies 1.59 eV higher.", "Some polarisation reaches 1 per μm at 5.21 eV, and at 5.45 eV all of them do, a spread of 0.24 eV. The first polarisation lies along b and the last nearly perpendicular to the bc plane, 90° apart.", "Up to 12 eV, the mean ε₂, smoothed, has 6 peaks, of which the lowest in energy and the most prominent are 0.55 at 5.5 eV, 3.1 at 7.2 eV, 2.7 at 9.5 eV and 4.3 at 10.5 eV.", "The onsets share the error of HSE06's gap. In our tests on crystals other than halides to which it gave 4 to 6 eV, HSE06 missed 14 measured band gaps by 0.4 eV on average, nearly always too narrow, and 28 edges of absorption by as much, either way."]}, "run_times": {"this_property": ["HSE06 single point with band energies (14 atoms, 36 k-points, bands at 10 k-points): 20 s on 16 vCPUs (AMD EPYC).", "r²SCAN single point with independent-particle optics, 2 runs (14 atoms, 96 k-points): 10 s (1 k-point for the optics, 24 empty bands) and 4.2 min (39 empty bands) on 4 vCPUs (AMD EPYC).", "Together these used 23 vCPU-minutes."]}}